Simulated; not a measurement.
{"step": "SiHCl3* → SiCl3* + H*", "covered_by": "iPr-dad*, 1 in the cell, or 0.6 a nm²", "abbreviations": {"iPr-dad": "1,4-diisopropyl-1,4-diazabutadiene, C8H16N2"}, "face": "CoSi(100)", "about": "Part of a network of reactions for the thermal atomic layer deposition of CoSi on itself. The slab was cut from the crystal at rev-vdW-DF2's lattice (a = 4.419 Å), and is 7.5 Å thick, with its lowest 50% of atoms held and Co and Si outermost. In rev-vdW-DF2 it had the lowest surface energy, by only 1 to 3%, of 29 endings of 6 low-index faces that aren't polar, each in its smallest cell, at chemical potentials midway between those of the film's equilibria with its two neighbouring solids. In rev-vdW-DF2's tests of this slab with Cl, CO and an adatom, a finer k-mesh than the energies' moved an energy of adsorption by up to 0.008 eV (0.5%), a wider cell (where the site was the same) by 0.005 eV (0.3%), and more held layers by 0.01 eV (0.7%), where the percentages are of those energies' mean size. The clean slab has no moment in rev-vdW-DF2, but r²SCAN+rVV10 has a magnetic state that is 20 meV an atom lower, which isn't used.", "method": "Plane-wave PAW DFT in our DFT code. rev-vdW-DF2 made the structures and vibrations, from starts that learned potentials proposed, and r²SCAN+rVV10, optB88-vdW and RPBE are single points on those structures. optB88-vdW is close kin to rev-vdW-DF2, so their agreement shows little. RPBE has no dispersion, so it binds large fragments too weakly, to the slab and to each other. A star marks what is adsorbed. Energies are electronic, with no zero-point energy unless they say so. PET-MAD ran with D3 dispersion. The slab is Co64Si64, with its lowest 64 atoms held, in a cell of 1.56 nm² by 25 Å, with a dipole correction. Its k-mesh is 2×2 shifted for structures and 2×2 shifted for energies, which are extrapolated from a Gaussian smearing of 0.2 eV. Each energy had a search for lower electronic states. rev-vdW-DF2's also tested for a magnet, and the other methods have spin only where it found one. In a bond or a structure the slab's atoms are marked (s) and the layer's (l), and z is from the slab's highest atom under the layer alone. Atoms count as bonded within 1.22 times the sum of their covalent radii plus 0.1 Å, and hollows of different stacking aren't told apart. Wavenumbers are with the slab held still, so by the reduced mass the stretch of a bond to one of its atoms is too low, by up to about half where that atom is much the lighter. The layer is held still too, so the stretch of a heavy atom's bond to one of its light atoms can be several times too low. The layer's copies are spectators, and whatever the equation names is added to them. Every structure has that same count, which stay whole on the slab but are arranged anew, and its energy is taken against the layer alone, as its own search arranged it, which needn't be the lowest way. What is added can squeeze the spectators into the rest of a small cell, which can cost more than on a wide face at this coverage. Only a metal atom that is added, bare or in a complex, may bond to spectators, and not if one of its ligands is their like. Any other bond to one counts as another species, and so as another step. Whether such a layer would form, or last at a process's temperature, isn't tested here. Each reactant and product is at its lowest found, in a cell of its own with the whole layer. But SiHCl3* was sought by landing the free molecule, so a lower form may lie behind a barrier. A path may pass through such a form, and the values still count from the given one.", "the_layer_alone_in_rev-vdW-DF2": {"copies_by_their_bonds": {"C to 1 Co; C to 1 Co and 1 Si; N to 1 Co and 1 Si; N to 1 Si": 1}}, "search": "The learned potential PET-MAD began 18 scans and 40 guesses with the bonds half made, tried tops in 112 further arrangements of the spectators, and refined the lowest. DFT tried 2 of its lowest paths, and a lower one may exist. Moves between sites, of the spectators too, are taken to be faster than the step.", "known_errors": ["Against 15 barriers of small molecules on Ru, Rh, Ir and NiAl, derived from measurements (three are those of functionals that match molecular beams, one of them RPBE), the mean absolute error was 0.41 eV (46% of the mean size) in rev-vdW-DF2, 0.50 (55%) in r²SCAN+rVV10, 0.35 (39%) in optB88-vdW and 0.16 (18%) in RPBE. On average rev-vdW-DF2 put the 7 from the gas 0.56 eV (77%) too low, the 5 splittings on the surface 0.29 eV (31%) too low and the 3 recombinations 0.28 eV (22%) too high. In rev-vdW-DF2, 29 differences between them of over 0.2 eV (0.87 on average) were 58% off, and 86% had the right sign. So rev-vdW-DF2 missed our pass mark (0.2 eV and 25%, with differences under 50% off and 85% right in sign). RPBE met it. Trends between faces are barely tested. No measured case had a halogen, a precursor or a large ligand, or was on Mo or a silicide.", "That check is of clean faces. Among spectators only two values were checked, water's binding among O on Ru and CO's barrier to burning among O on Rh (with 0.44 of a layer, against the measured 0.5), and the mean absolute error was 0.18 eV (20% of the mean size) in rev-vdW-DF2, 0.33 (37%) in r²SCAN+rVV10, 0.18 (21%) in optB88-vdW and 0.27 (30%) in RPBE. These are too few for a pass.", "A lower arrangement may exist. A fragment that is no step's reactant has seldom had such a start.", "Of 161 random states and tops on covered faces, a search twice as long from another seed found one lower by over 0.1 eV for 29 (18%), by 1.12 eV at most, and only a higher one for 25. It found one for 1 of the 2 that had none.", "In 14 random cases with no spin in the narrower cells, VASP's r²SCAN+rVV10 gave the saddles' heights over their two ends within 0.008 eV of this program's on average (1.0% of their mean size), and 0.04 eV at worst."], "outcome": "The top is a saddle that was converged on DFT's forces, with a negative curvature along its mode. DFT relaxations from its two sides gave the structures before and after it. Those could stop at 0.05 eV/Å, so either may be a shelf and no true minimum.", "top_above_the_reactants_eV": {"covered": {"rev-vdW-DF2": 0.27, "r²SCAN+rVV10": 0.31, "optB88-vdW": 0.28, "RPBE": 0.27, "range": "0.04 eV, 14% of their mean size (0.04 eV without RPBE)"}}, "top_above_the_free_molecule_eV": {"covered": {"rev-vdW-DF2": -1.55, "r²SCAN+rVV10": -1.72, "optB88-vdW": -1.54, "RPBE": -0.32, "range": "1.40 eV, 109% of their mean size (0.18 eV without RPBE)", "signs": "agree"}, "clean": {"r²SCAN+rVV10": -1.32, "optB88-vdW": -1.04, "RPBE": 0.04}}, "rise_of_the_top_from_the_clean_face_eV": {"rev-vdW-DF2": -0.37, "r²SCAN+rVV10": -0.4, "optB88-vdW": -0.5, "RPBE": -0.36, "range": "0.14 eV, 34% of their mean size (0.13 eV without RPBE)", "signs": "agree"}, "entrance": "PET-MAD pressed the molecule through the layer onto the slab and lifted it off in several ways, and DFT relaxed only the highest point of the lowest one or two, with the height of its centre held and springs that keep its bonds from stretching far, which can raise it. A point whose layer then moved by over 0.8 Å is passed over, so the easiest way in may be lower. It lay 6.4 Å from the slab, and at -0.16 eV against the free molecule in rev-vdW-DF2. So no clear barrier over the gas was seen, but the potential may hide one further in. The layer moved by up to 0.3 Å in that relaxation, so a point further in may lie higher.", "rates": {"about": "By transition-state theory, at kT/h over the highest in free energy of the top and the two sides, with no tunnelling, diffusion or count of equivalent paths. Where two fragments meet, a constant is per site, and is to be multiplied by both coverages. The adsorbate's atoms vibrate harmonically on a rigid slab, with imaginary modes and those under 50 cm⁻¹ raised to that, which understates the entropy of what is loosely bound. They leave out the layer's own vibrations and the entropy of its arrangements. The products apart have no energy here, so no rise to them is counted.", "°C": [200, 300, 400], "forward": {"rev-vdW-DF2_zero_point_change_to_the_top_eV": -0.06, "rev-vdW-DF2_prefactor_over_the_top_at_300_°C_per_s": "1.4e+13", "log10_rate_constant_per_s": {"rev-vdW-DF2": [10.9, 11.3, 11.6], "r²SCAN+rVV10": [10.4, 10.9, 11.3], "optB88-vdW": [10.8, 11.2, 11.6], "RPBE": [10.9, 11.3, 11.6], "range": [0.5, 0.4, 0.3], "range_without_RPBE": [0.5, 0.4, 0.3]}}, "from_the_gas": {"about": "Of an ideal gas that is trapped at every collision, and then either leaves or takes this step, on 15 sites a nm². It assumes a free way to where the path begins, which may be a ready hole in the layer, so the real chance may be orders of magnitude lower.", "collisions_per_site_and_s_at_10_Pa": [6900.0, 6300.0, 5800.0], "log10_chance_per_collision_if_the_way_in_is_free": {"rev-vdW-DF2": [0.0, 0.0, 0.0], "r²SCAN+rVV10": [0.0, 0.0, 0.0], "optB88-vdW": [0.0, 0.0, 0.0], "RPBE": [-0.5, -0.9, -1.2], "range": [0.5, 0.9, 1.2], "range_without_RPBE": [0.0, 0.0, 0.0]}}}, "in_rev-vdW-DF2": {"apart": {"SiHCl3*": "Si to 1 Co; H to 1 Co; Cl to 1 Co", "H*": "H to 1 Co"}, "along_the_path": {"before": {"eV_against_the_top_on_the_structures_mesh": -0.26, "parting_Si2–H3_Å": 1.89, "bonded": "Si to 1 Co; H to 1 Co; Cl to 1 Co"}, "top": {"eV_against_the_top_on_the_structures_mesh": 0.0, "parting_Si2–H3_Å": 2.66, "bonded": "Si to 1 Co; H to 1 Co; Cl to 1 Co"}, "after": {"eV_against_the_top_on_the_structures_mesh": -0.08, "parting_Si2–H3_Å": 2.92, "bonded": "Si to 1 Co; H to 2 Co; Cl to 1 Co"}}, "at_the_top": {"bonds_to_the_slab_Å": {"Si2–Co(s)": [2.21], "H3–Co(s)": [1.55], "Cl4–Co(s)": [2.4]}, "own_bonds_Å": {"Cl1–Si2": 2.12, "Si2–Cl4": 2.27, "Si2–Cl5": 2.11}, "bader_charge_e": -0.57, "bader_charges_e": {"Cl1": -0.73, "Si2": 1.79, "H3": -0.23, "Cl4": -0.66, "Cl5": -0.74}, "work_function_eV": {"the_layer_alone": 3.91, "with_it": 4.41}, "moment_of_the_cell_μB": {"the_layer_alone": 0.19, "with_it": 0.3}, "wavenumbers_cm-1": "474i 32 62 74 111 120 165 177 188 246 320 441 459 478 1737", "to_the_nearest_spectators_Å": ["H3–H(l) 1.87"], "structure_Å": "Cl1 0.00 0.00 3.20; Si2 1.07 -1.42 2.03; H3 3.12 -0.35 0.72; Cl4 -0.48 -3.07 2.16; Cl5 2.41 -2.21 3.45; Co(s) 1.80 -0.81 0.04; Co(s) -1.25 -3.79 0.01; H(l) 4.16 -0.27 2.26"}}, "notes": ["Some of the clean face's values are from a cell of another width.", "On the clean face, the Si–H distance is already 1.96 Å in the minimum before the saddle, which is past what counts as a bond. "], "doubts": ["Some of these results are doubtful; see the notes after them."], "notes_on_the_results": {"doubts": ["SiHCl3* has a moment, but r²SCAN+rVV10 would make the whole slab a magnet. So that method ran without spin, and its energy includes rev-vdW-DF2's change with spin, of -0.00 eV.", "The top has a moment, but r²SCAN+rVV10 would make the whole slab a magnet. So that method ran without spin, and its energy includes rev-vdW-DF2's change with spin, of -0.00 eV.", "The layer alone has a moment, but r²SCAN+rVV10 would make the whole slab a magnet. So that method ran without spin, and its energy includes rev-vdW-DF2's change with spin, of -0.00 eV."]}, "run_times": ["a search for a fragment's layers with the learned potential PET-MAD (284 atoms): 8,229 s on 16 vCPUs (AMD EPYC).", "anneals by molecular dynamics, and relaxations with a learned potential, and not DFT (154 atoms): 117 s on one shared H100.", "relaxations with a learned potential, and not DFT (154 atoms): 3 s on one shared H100.", "rev-vdW-DF2 relaxation of a slab in our DFT code, 5 runs (154 atoms): 309 to 691 s each on 16 vCPUs (AMD EPYC).", "rev-vdW-DF2 single point on a slab in our DFT code, with a search for lower electronic states, 5 runs (154 to 159 atoms): 71 to 3,207 s each on 16 vCPUs (AMD EPYC, Intel Xeon).", "a search for a fragment's poses with the learned potential PET-MAD (133 atoms): 1,006 s on 16 vCPUs (AMD EPYC).", "a search for a step's saddles with the learned potential PET-MAD, 2 runs (133 to 159 atoms): 3,218 to 3,428 s each on 16 vCPUs (AMD EPYC).", "a search for a fragment's poses among spectators with the learned potential PET-MAD (159 atoms): 1,550 s on 16 vCPUs (Intel Xeon).", "rev-vdW-DF2 search for a saddle and its ends in our DFT code, with the learned potential PET-MAD choosing the steps, 3 runs (159 atoms): 260 to 1,212 s each on 16 vCPUs (AMD EPYC, Intel Xeon).", "r²SCAN+rVV10 single point on a slab in our DFT code, with a search for lower electronic states, 2 runs (154 to 159 atoms): 317 to 498 s each on 16 vCPUs (Intel Xeon).", "optB88-vdW single point on a slab in our DFT code, with a search for lower electronic states, 2 runs (154 to 159 atoms): 1,054 to 2,552 s each on 16 vCPUs (AMD EPYC, Intel Xeon).", "RPBE single point on a slab in our DFT code, with a search for lower electronic states, 2 runs (154 to 159 atoms): 748 to 1,480 s each on 16 vCPUs (AMD EPYC, Intel Xeon).", "rev-vdW-DF2 force constants of an adsorbate by finite differences in our DFT code (159 atoms): 857 s on 16 vCPUs (AMD EPYC)."]}